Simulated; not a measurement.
{"formula": "LaTaO4", "space_group": "Cmc2_1", "property": "point defect", "of": {"defect": "interstitial O"}, "method": {"name": "HSE06 supercell at one k-point, with the atoms relaxed from where r²SCAN left them after a search in PBEsol, and corrected for its size", "program": "VASP 6.6.1, with our DFT code for the band gap and the permittivities, and pydefect 0.10.1 for the correction", "known_error": "This sort of defect wasn't checked systematically, but donors' levels deeper than 0.1 eV were 0.3 eV from measured ones on average, and anion vacancies' 0.5 eV; those tests had no relaxation in the hybrid."}, "notes": ["Charges from 0 to −2 were calculated, in a supercell of 60 atoms whose images lie 9.5 Å apart. There, at one mean-value k-point, away from Γ, VASP relaxed 22 defect structures with PBEsol, and then, with r²SCAN, the best at each charge that the defect held. A relaxation stops, often at its first step in the second functional, once it is predicted to gain under 4 meV more in the first or 8 meV in the second, and that gain is counted. One that runs out of steps may have up to 50 meV left. The size correction (after Kumagai and Oba) uses a static permittivity of 27 to 67 by axis.", "Each charge's spin was chosen in PBEsol, at a k-point that splits degenerate levels, so a higher one may be the true one. Only its likeliest places were calculated, so a lower one may have been missed. Only the nearest neighbours are listed, so longer bonds may be left out.", "In such a compound of Ta, HSE06's gap may be too wide as well as too narrow, and the levels' depths err with it.", "The remaining notes are on the crystal's structure and ground state.", "In a wide-gap oxide of Ti, V, Nb, Ta, Mo or W, the gap in r²SCAN is typically 0 to 15% below the measured edge of absorption, by our tests."], "caution": "Some of these results are doubtful; see the notes after them.", "values": {"host_band_gap_eV": 4.96, "stable_charges": [0, -2], "further_charges_may_be_stable": true, "transition_levels": [{"charges": "0/-2", "above_valence_band_eV": 2.32, "below_conduction_band_eV": 2.64}]}, "structure": {"cell": {"a": 3.952, "b": 14.707, "c": 5.649}, "sites": [["La", "4a", 0, 0.1712, 0], ["Ta", "4a", 0, 0.4148, 0.0473], ["O", "4a", 0, 0.0865, 0.5801], ["O", "4a", 0, 0.301, 0.2536], ["O", "4a", 0, 0.3367, 0.7804], ["O", "4a", 0, 0.4692, 0.3901]], "relaxed_in": "r²SCAN", "starting_structure": "a measured one from the Crystallography Open Database"}, "ground_state": {"method": "r²SCAN", "program": "our DFT code", "energy_above_hull_meV_per_atom": 0, "magnetic_order": "none"}, "notes_on_the_results": {"notes": ["The perfect crystal gains by a distortion that a defect or a carrier set off in the larger supercell, so it is probably unstable at 0 K, and these numbers are for the undistorted form.", "VASP then relaxed the perfect cell and three of the defect's structures in HSE06, on the same lattice. The perfect cell's atoms moved by up to 0.02 Å, which gained 0.05 eV, and the defect's structures were given the same moves beforehand. The valence-band top is the perfect cell's highest level, moved by r²SCAN's step from its k-point to the true top. The gap of 4.96 eV is HSE06's by our DFT code on r²SCAN's structure, plus the 0.05 eV by which relaxing widened it at the cell's k-point. These values leave out spin–orbit coupling, which narrows the ground state's gap by 0.05 eV.", "With r²SCAN, VASP also ran the states that are stable or nearly so in a larger supercell, of 120 atoms whose images lie 12.3 Å apart, but at a charge of 0, a distortion arises there by which the perfect crystal itself gains 0.06 eV. So they all keep the first cell's energies, of which that state's is less sure than usual.", "As the Fermi level rises through the gap, the defect's charge goes from 0 to −2. (0/−2) lies 2.32 eV above the valence-band top and 2.64 eV below the conduction-band bottom. It takes more than one electron at once (negative U), and there the charge −1 lies 0.31 eV higher. No positive state was found to be stable in the gap.", "Counting from the valence-band top, the study from r²SCAN's energies, in HSE06's gap of 4.91 eV on r²SCAN's structure, has (0/−2) at 2.18 eV.", "At a charge of −2, it has 2 Ta at 2.01 to 2.08 Å, 1 O at 2.34 Å and 1 La at 2.46 Å, and one O atom has moved 0.7 Å away from it. At a charge of 0, it has 1 O at 1.47 Å, and one O atom has moved 0.7 Å away from it.", "The defect's own relaxation in HSE06 gained 0.05 eV at 0, 0.03 eV at −1 and 0.03 eV at −2.", "The following capture's numbers are only for information, and aren't settled, since one of its two states isn't counted as stable. At a charge of −1 the defect can capture a hole from the valence-band top, which frees 2.63 eV. The atoms then move, by 4.7 amu^½ Å in mass-weighted distance, and give 2.67 eV to phonons, which is more than that, so it gives off no light. Of that relaxation, 0.36 eV is the correction for the cell's size, mostly for the ions' polarisation beyond it. The motion and its forces are only those within the cell. By the forces that set off that motion, the phonons' mean energy is 37 meV, and so the Huang–Rhys factor is 72. The two states' parabolas cross 0.00 eV up, which is the classical barrier to capture without light. Any error in HSE06's gap passes into these energies. This capture is at the level (0/−1), 2.63 eV above the valence-band top and 2.33 eV below the conduction-band bottom. That isn't among the levels above, since the state at a charge of −1 misses being stable by 0.31 eV where it comes nearest. In that state, with one unpaired electron and 93% of the atoms' spin on two O, it has 1 O at 1.97 Å and 2 Ta at 2.08 to 2.13 Å, and one O atom has moved 1.0 Å away from it.", "No run was made at a positive charge, since the search stops where PBEsol shows no level of the defect's own for more holes, so such a state isn't ruled out.", "Another form of this crystal is 5 meV per atom lower, so this one may be unstable to a distortion that this supercell can't hold."]}, "run_times": {"this_property": ["Our DFT code, HSE06 single point with band energies (12 atoms, 36 k-points, bands at 6 k-points): 65 s on 16 vCPUs (AMD EPYC).", "Our DFT code, r²SCAN single point with band energies (12 atoms, 135 k-points, bands at 4 k-points): 10 s on 4 vCPUs (AMD EPYC).", "Our DFT code, r²SCAN DFPT Γ-point phonons, permittivity and Born charges with their ground state (12 atoms, 48 k-points, further k-points of its own for the field's response): 23 s on 16 vCPUs (AMD EPYC).", "pydefect, finite-size charge corrections, 18 runs: 2 to 3 s each on 4 vCPUs, summing to 47 s.", "Its runs, timed or not, include those on the perfect crystal, and the semilocal search for the defect's structures."]}}